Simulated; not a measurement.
{"formula": "ScAl2B28", "space_group": "P1", "property": "electric field gradients and quadrupole couplings", "method": {"name": "r²SCAN", "program": "dft", "known_error": "In our tests on 74 crystals, 83 quadrupole couplings of various elements lay typically 10% from the measured ones, and within 25% four times in five, though small ones can be far off."}, "notes": ["The gradients are for atoms at rest. Vzz is the tensor's principal value of largest size. A coupling is the size of eQVzz/h, for the isotope's tabulated quadrupole moment Q (Stone, IAEA, INDC(NDS)-0833, 2021). A site's number counts its element's sites in the structure's order.", "The remaining notes are on the crystal's structure and ground state.", "In an intermetallic compound, boride, carbide or silicide of a transition metal, the gap in r²SCAN can be too wide as well as too narrow."], "caution": "Some of these results are doubtful; see the notes after them.", "structure": {"cell": {"a": 7.198, "b": 7.183, "c": 10.921, "alpha": 100.92, "beta": 102.98, "gamma": 111.59}, "sites": [["Sc", "1a", 0.0181, 0.0079, 0.0121], ["Sc", "1a", 0.4825, 0.8036, 0.6791], ["Al", "1a", 0.2327, 0.3963, 0.8365], ["Al", "1a", 0.5563, 0.0549, 0.5022], ["Al", "1a", 0.5136, 0.4142, 0.1023], ["Al", "1a", 0.7866, 0.4302, 0.3601], ["B", "1a", 0.0414, 0.3197, 0.3947], ["B", "1a", 0.0416, 0.1821, 0.241], ["B", "1a", 0.0478, 0.4448, 0.2651], ["B", "1a", 0.1194, 0.7719, 0.518], ["B", "1a", 0.1206, 0.0101, 0.4886], ["B", "1a", 0.125, 0.7848, 0.6849], ["B", "1a", 0.1304, 0.0337, 0.7628], ["B", "1a", 0.1336, 0.1713, 0.6393], ["B", "1a", 0.2001, 0.1768, 0.3971], ["B", "1a", 0.2014, 0.3765, 0.0225], ["B", "1a", 0.2038, 0.6029, 0.4327], ["B", "1a", 0.2093, 0.6347, 0.769], ["B", "1a", 0.2143, 0.3734, 0.1858], ["B", "1a", 0.2343, 0.802, 0.0493], ["B", "1a", 0.2749, 0.0149, 0.6488], ["B", "1a", 0.2953, 0.4386, 0.5119], ["B", "1a", 0.3, 0.1801, 0.9248], ["B", "1a", 0.3004, 0.2032, 0.2634], ["B", "1a", 0.3052, 0.4432, 0.6726], ["B", "1a", 0.3088, 0.6326, 0.2996], ["B", "1a", 0.38, 0.6509, 0.0551], ["B", "1a", 0.3805, 0.7813, 0.9311], ["B", "1a", 0.3872, 0.0292, 0.0133], ["B", "1a", 0.386, 0.0377, 0.1798], ["B", "1a", 0.3891, 0.8032, 0.2094], ["B", "1a", 0.462, 0.364, 0.4306], ["B", "1a", 0.4674, 0.6258, 0.4543], ["B", "1a", 0.4686, 0.4874, 0.3043], ["B", "1a", 0.5417, 0.19, 0.7404], ["B", "1a", 0.5444, 0.3293, 0.8952], ["B", "1a", 0.5458, 0.4498, 0.7659], ["B", "1a", 0.6218, 0.0111, 0.9883], ["B", "1a", 0.6247, 0.7768, 0.0179], ["B", "1a", 0.6262, 0.7855, 0.1856], ["B", "1a", 0.6305, 0.1659, 0.143], ["B", "1a", 0.6311, 0.033, 0.2651], ["B", "1a", 0.7024, 0.1842, 0.8966], ["B", "1a", 0.7047, 0.3797, 0.5245], ["B", "1a", 0.7097, 0.6098, 0.9352], ["B", "1a", 0.7141, 0.6397, 0.2744], ["B", "1a", 0.7166, 0.3803, 0.685], ["B", "1a", 0.7342, 0.8032, 0.5493], ["B", "1a", 0.7763, 0.0126, 0.1489], ["B", "1a", 0.7997, 0.4462, 0.0161], ["B", "1a", 0.8033, 0.1827, 0.4258], ["B", "1a", 0.806, 0.2153, 0.7633], ["B", "1a", 0.8097, 0.637, 0.8014], ["B", "1a", 0.8131, 0.4403, 0.1755], ["B", "1a", 0.8799, 0.6488, 0.5597], ["B", "1a", 0.8774, 0.7854, 0.4352], ["B", "1a", 0.8896, 0.0348, 0.513], ["B", "1a", 0.8888, 0.0458, 0.6797], ["B", "1a", 0.8877, 0.8093, 0.71], ["B", "1a", 0.9641, 0.3738, 0.932], ["B", "1a", 0.9694, 0.6314, 0.9583], ["B", "1a", 0.971, 0.4968, 0.8016]], "relaxed_in": "r²SCAN", "starting_structure": "a guess, made by putting other elements into another crystal's structure, and relaxing or resizing it with learned potentials"}, "values": {"sites": {"Sc1": {"Vzz_1e21_V_per_m2": 4.44, "asymmetry": 0.15, "isotope": "45Sc", "quadrupole_coupling_size_MHz": 23.6, "highest_NQR_line_MHz": 5.04}, "Sc2": {"Vzz_1e21_V_per_m2": 5.1, "asymmetry": 0.63, "isotope": "45Sc", "quadrupole_coupling_size_MHz": 27.1, "highest_NQR_line_MHz": 5.57}, "Al1": {"Vzz_1e21_V_per_m2": 4.79, "asymmetry": 0.84, "Vzz_axis": "at 82° to its shortest bond (to B)", "isotope": "27Al", "quadrupole_coupling_size_MHz": 17.0, "highest_NQR_line_MHz": 4.61}, "Al2": {"Vzz_1e21_V_per_m2": -5.93, "asymmetry": 0.55, "Vzz_axis": "at 28° to its shortest bond (to B)", "isotope": "27Al", "quadrupole_coupling_size_MHz": 21.0, "highest_NQR_line_MHz": 5.99}, "Al3": {"Vzz_1e21_V_per_m2": 4.62, "asymmetry": 0.83, "Vzz_axis": "at 86° to its shortest bond (to B)", "isotope": "27Al", "quadrupole_coupling_size_MHz": 16.4, "highest_NQR_line_MHz": 4.46}, "Al4": {"Vzz_1e21_V_per_m2": 4.97, "asymmetry": 0.91, "Vzz_axis": "at 82° to its shortest bond (to B)", "isotope": "27Al", "quadrupole_coupling_size_MHz": 17.6, "highest_NQR_line_MHz": 4.73}, "B1": {"Vzz_1e21_V_per_m2": -0.63, "asymmetry": 0.49, "isotope": "11B", "quadrupole_coupling_size_MHz": 0.623, "highest_NQR_line_MHz": 0.323}, "B2": {"Vzz_1e21_V_per_m2": -0.64, "asymmetry": 0.73, "isotope": "11B", "quadrupole_coupling_size_MHz": 0.633, "highest_NQR_line_MHz": 0.343}, "B3": {"Vzz_1e21_V_per_m2": -0.93, "asymmetry": 0.47, "isotope": "11B", "quadrupole_coupling_size_MHz": 0.917, "highest_NQR_line_MHz": 0.475}, "B4": {"Vzz_1e21_V_per_m2": -1.05, "asymmetry": 0.46, "isotope": "11B", "quadrupole_coupling_size_MHz": 1.03, "highest_NQR_line_MHz": 0.532}, "B5": {"Vzz_1e21_V_per_m2": -1.24, "asymmetry": 0.05, "isotope": "11B", "quadrupole_coupling_size_MHz": 1.22, "highest_NQR_line_MHz": 0.609}, "B6": {"Vzz_1e21_V_per_m2": -0.99, "asymmetry": 0.73, "isotope": "11B", "quadrupole_coupling_size_MHz": 0.973, "highest_NQR_line_MHz": 0.528}, "B7": {"Vzz_1e21_V_per_m2": -0.5, "asymmetry": 0.52, "isotope": "11B", "quadrupole_coupling_size_MHz": 0.495, "highest_NQR_line_MHz": 0.258}, "B8": {"Vzz_1e21_V_per_m2": -0.83, "asymmetry": 0.6, "isotope": "11B", "quadrupole_coupling_size_MHz": 0.811, "highest_NQR_line_MHz": 0.429}, "B9": {"Vzz_1e21_V_per_m2": -1.34, "asymmetry": 0.21, "isotope": "11B", "quadrupole_coupling_size_MHz": 1.32, "highest_NQR_line_MHz": 0.664}, "B10": {"Vzz_1e21_V_per_m2": 0.78, "asymmetry": 0.78, "isotope": "11B", "quadrupole_coupling_size_MHz": 0.762, "highest_NQR_line_MHz": 0.418}, "B11": {"Vzz_1e21_V_per_m2": -1.05, "asymmetry": 0.42, "isotope": "11B", "quadrupole_coupling_size_MHz": 1.03, "highest_NQR_line_MHz": 0.528}, "B12": {"Vzz_1e21_V_per_m2": 0.56, "asymmetry": 0.88, "isotope": "11B", "quadrupole_coupling_size_MHz": 0.55, "highest_NQR_line_MHz": 0.308}, "B13": {"Vzz_1e21_V_per_m2": -0.42, "asymmetry": 0.96, "isotope": "11B", "quadrupole_coupling_size_MHz": 0.409, "highest_NQR_line_MHz": 0.234}, "B14": {"Vzz_1e21_V_per_m2": -0.76, "asymmetry": 0.41, "isotope": "11B", "quadrupole_coupling_size_MHz": 0.745, "highest_NQR_line_MHz": 0.383}, "B15": {"Vzz_1e21_V_per_m2": 0.59, "asymmetry": 0.87, "isotope": "11B", "quadrupole_coupling_size_MHz": 0.575, "highest_NQR_line_MHz": 0.322}, "B16": {"Vzz_1e21_V_per_m2": -0.89, "asymmetry": 0.64, "isotope": "11B", "quadrupole_coupling_size_MHz": 0.872, "highest_NQR_line_MHz": 0.465}, "B17": {"Vzz_1e21_V_per_m2": 0.77, "asymmetry": 0.9, "isotope": "11B", "quadrupole_coupling_size_MHz": 0.752, "highest_NQR_line_MHz": 0.423}, "B18": {"Vzz_1e21_V_per_m2": -1.11, "asymmetry": 0.09, "isotope": "11B", "quadrupole_coupling_size_MHz": 1.09, "highest_NQR_line_MHz": 0.545}, "B19": {"Vzz_1e21_V_per_m2": 0.62, "asymmetry": 0.76, "isotope": "11B", "quadrupole_coupling_size_MHz": 0.604, "highest_NQR_line_MHz": 0.33}, "B20": {"Vzz_1e21_V_per_m2": -1.25, "asymmetry": 0.21, "isotope": "11B", "quadrupole_coupling_size_MHz": 1.23, "highest_NQR_line_MHz": 0.62}, "B21": {"Vzz_1e21_V_per_m2": 0.43, "asymmetry": 0.14, "isotope": "11B", "quadrupole_coupling_size_MHz": 0.418, "highest_NQR_line_MHz": 0.209}, "B22": {"Vzz_1e21_V_per_m2": -1.26, "asymmetry": 0.27, "isotope": "11B", "quadrupole_coupling_size_MHz": 1.24, "highest_NQR_line_MHz": 0.628}, "B23": {"Vzz_1e21_V_per_m2": 0.56, "asymmetry": 0.9, "isotope": "11B", "quadrupole_coupling_size_MHz": 0.549, "highest_NQR_line_MHz": 0.309}, "B24": {"Vzz_1e21_V_per_m2": -1.17, "asymmetry": 0.08, "isotope": "11B", "quadrupole_coupling_size_MHz": 1.15, "highest_NQR_line_MHz": 0.574}, "B25": {"Vzz_1e21_V_per_m2": -1.28, "asymmetry": 0.02, "isotope": "11B", "quadrupole_coupling_size_MHz": 1.26, "highest_NQR_line_MHz": 0.629}, "B26": {"Vzz_1e21_V_per_m2": -1.06, "asymmetry": 0.47, "isotope": "11B", "quadrupole_coupling_size_MHz": 1.04, "highest_NQR_line_MHz": 0.539}, "B27": {"Vzz_1e21_V_per_m2": 0.56, "asymmetry": 0.93, "isotope": "11B", "quadrupole_coupling_size_MHz": 0.554, "highest_NQR_line_MHz": 0.315}, "B28": {"Vzz_1e21_V_per_m2": -0.6, "asymmetry": 0.78, "isotope": "11B", "quadrupole_coupling_size_MHz": 0.592, "highest_NQR_line_MHz": 0.325}, "B29": {"Vzz_1e21_V_per_m2": -0.84, "asymmetry": 0.18, "isotope": "11B", "quadrupole_coupling_size_MHz": 0.82, "highest_NQR_line_MHz": 0.412}, "B30": {"Vzz_1e21_V_per_m2": 0.4, "asymmetry": 0.47, "isotope": "11B", "quadrupole_coupling_size_MHz": 0.393, "highest_NQR_line_MHz": 0.204}, "B31": {"Vzz_1e21_V_per_m2": -1.18, "asymmetry": 0.34, "isotope": "11B", "quadrupole_coupling_size_MHz": 1.16, "highest_NQR_line_MHz": 0.588}, "B32": {"Vzz_1e21_V_per_m2": -0.99, "asymmetry": 0.42, "isotope": "11B", "quadrupole_coupling_size_MHz": 0.967, "highest_NQR_line_MHz": 0.498}, "B33": {"Vzz_1e21_V_per_m2": -1.11, "asymmetry": 0.33, "isotope": "11B", "quadrupole_coupling_size_MHz": 1.09, "highest_NQR_line_MHz": 0.554}, "B34": {"Vzz_1e21_V_per_m2": -0.9, "asymmetry": 0.38, "isotope": "11B", "quadrupole_coupling_size_MHz": 0.886, "highest_NQR_line_MHz": 0.454}, "B35": {"Vzz_1e21_V_per_m2": -0.68, "asymmetry": 0.58, "isotope": "11B", "quadrupole_coupling_size_MHz": 0.667, "highest_NQR_line_MHz": 0.352}, "B36": {"Vzz_1e21_V_per_m2": -1.22, "asymmetry": 0.57, "isotope": "11B", "quadrupole_coupling_size_MHz": 1.2, "highest_NQR_line_MHz": 0.633}, "B37": {"Vzz_1e21_V_per_m2": -0.95, "asymmetry": 0.22, "isotope": "11B", "quadrupole_coupling_size_MHz": 0.936, "highest_NQR_line_MHz": 0.472}, "B38": {"Vzz_1e21_V_per_m2": 0.81, "asymmetry": 0.59, "isotope": "11B", "quadrupole_coupling_size_MHz": 0.793, "highest_NQR_line_MHz": 0.418}, "B39": {"Vzz_1e21_V_per_m2": -1.12, "asymmetry": 0.24, "isotope": "11B", "quadrupole_coupling_size_MHz": 1.1, "highest_NQR_line_MHz": 0.554}, "B40": {"Vzz_1e21_V_per_m2": 0.91, "asymmetry": 0.93, "isotope": "11B", "quadrupole_coupling_size_MHz": 0.894, "highest_NQR_line_MHz": 0.507}, "B41": {"Vzz_1e21_V_per_m2": -0.9, "asymmetry": 0.59, "isotope": "11B", "quadrupole_coupling_size_MHz": 0.88, "highest_NQR_line_MHz": 0.464}, "B42": {"Vzz_1e21_V_per_m2": -0.65, "asymmetry": 0.21, "isotope": "11B", "quadrupole_coupling_size_MHz": 0.636, "highest_NQR_line_MHz": 0.32}, "B43": {"Vzz_1e21_V_per_m2": -0.81, "asymmetry": 0.39, "isotope": "11B", "quadrupole_coupling_size_MHz": 0.791, "highest_NQR_line_MHz": 0.405}, "B44": {"Vzz_1e21_V_per_m2": -1.07, "asymmetry": 0.42, "isotope": "11B", "quadrupole_coupling_size_MHz": 1.05, "highest_NQR_line_MHz": 0.541}, "B45": {"Vzz_1e21_V_per_m2": 0.79, "asymmetry": 0.56, "isotope": "11B", "quadrupole_coupling_size_MHz": 0.778, "highest_NQR_line_MHz": 0.409}, "B46": {"Vzz_1e21_V_per_m2": -1.12, "asymmetry": 0.31, "isotope": "11B", "quadrupole_coupling_size_MHz": 1.1, "highest_NQR_line_MHz": 0.558}, "B47": {"Vzz_1e21_V_per_m2": -0.95, "asymmetry": 0.25, "isotope": "11B", "quadrupole_coupling_size_MHz": 0.931, "highest_NQR_line_MHz": 0.47}, "B48": {"Vzz_1e21_V_per_m2": 0.85, "asymmetry": 0.96, "isotope": "11B", "quadrupole_coupling_size_MHz": 0.837, "highest_NQR_line_MHz": 0.478}, "B49": {"Vzz_1e21_V_per_m2": -0.58, "asymmetry": 0.56, "isotope": "11B", "quadrupole_coupling_size_MHz": 0.573, "highest_NQR_line_MHz": 0.302}, "B50": {"Vzz_1e21_V_per_m2": -0.89, "asymmetry": 0.5, "isotope": "11B", "quadrupole_coupling_size_MHz": 0.872, "highest_NQR_line_MHz": 0.454}, "B51": {"Vzz_1e21_V_per_m2": -0.74, "asymmetry": 0.45, "isotope": "11B", "quadrupole_coupling_size_MHz": 0.73, "highest_NQR_line_MHz": 0.377}, "B52": {"Vzz_1e21_V_per_m2": -1.07, "asymmetry": 0.34, "isotope": "11B", "quadrupole_coupling_size_MHz": 1.05, "highest_NQR_line_MHz": 0.535}, "B53": {"Vzz_1e21_V_per_m2": -0.97, "asymmetry": 0.44, "isotope": "11B", "quadrupole_coupling_size_MHz": 0.956, "highest_NQR_line_MHz": 0.493}, "B54": {"Vzz_1e21_V_per_m2": -0.63, "asymmetry": 0.77, "isotope": "11B", "quadrupole_coupling_size_MHz": 0.617, "highest_NQR_line_MHz": 0.338}, "B55": {"Vzz_1e21_V_per_m2": -0.73, "asymmetry": 0.63, "isotope": "11B", "quadrupole_coupling_size_MHz": 0.719, "highest_NQR_line_MHz": 0.383}, "B56": {"Vzz_1e21_V_per_m2": -0.86, "asymmetry": 0.44, "isotope": "11B", "quadrupole_coupling_size_MHz": 0.841, "highest_NQR_line_MHz": 0.434}}}, "ground_state": {"method": "r²SCAN", "program": "dft", "energy_above_hull_meV_per_atom": 0, "magnetic_order": "none"}, "notes_on_the_results": {"notes": ["By Löwdin's projections, Al1's p orbital along the axis of Vzz holds 0.36 electrons, and the two across it 0.49 each on average; Al2's p orbital along the axis of Vzz holds 0.57 electrons, and the two across it 0.31 each on average; Al4's p orbital along the axis of Vzz holds 0.36 electrons, and the two across it 0.49 each on average. These counts move charge from anions to cations, so they compare only between sites with like neighbours, and to about 0.03 electron. In our tests such counts followed large changes of a gradient, but not always those of about 10%.", "Where the asymmetry is near 1, Vzz's sign and axis say little.", "The remaining notes are on the crystal's structure and ground state.", "The crystal's relaxation moved far from the starting structure."]}, "run_times": {"this_property": ["r²SCAN single point with electric field gradients (62 atoms, 100 k-points): 42 s on 16 vCPUs (AMD EPYC).", "r²SCAN single point (62 atoms, 100 k-points): 64 s on 16 vCPUs (AMD EPYC).", "Together these used 28 vCPU-minutes."]}}